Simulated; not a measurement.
{"material": "rock-salt MgO with 4 Ba for Mg in 16 formula units, with its cations in a quasi-random order, stress-free", "wanted": "its permittivity, soft modes and gap, as a capacitor's dielectric", "series": ["rock-salt MgO with 4 M for Mg in 16 formula units, with its cations in a quasi-random order, stress-free: M changes", "rock-salt MgO with n times 1 Ba for Mg, with its cations in a quasi-random order, stress-free: the share changes", "rock-salt MO with 4 Ba for M in 16 formula units, with its cations in a quasi-random order, stress-free: M changes"], "method": "Plane-wave PAW DFT in VASP 6.6.1 (a patched build, r10 and r13), at 0 K and without spin, in a neutral periodic cell, Mg₁₂Ba₄O₁₆. It has a cutoff of 600 eV, mostly the GW potentials, a correction for Pulay stress, and 16 k-points, moved a quarter of a step off Γ. Its cations' order is the one in that cell whose pair correlations are nearest to a random alloy's. The learned potential PET-MAD searched for distortions from 34 shaken starts, and PBEsol relaxed its lowest minimum. As the cell repeats, its added Ba atoms form endless rows of sites under 4 Å apart. Each functional relaxed the atoms and the lattice itself, and went on downhill wherever a vibration at Γ was unstable, alone or with a strain, whose stiffness was taken from the learned potential. So only distortions with this cell's period were tried. PBEsol then relaxed the cell again from the lowest minimum of at least eight more searches, each four times as long as the first and from another seed. The other functionals relaxed PBEsol's lowest too, and each kept its own lowest. PBEsol had put 2 other forms of the rock-salt cell, with up to 5.8% less volume, within 25 meV per formula unit of its own, so r²SCAN+rVV10 and the LDA then relaxed them too. Since the functionals then had different forms of the rock-salt cell, r²SCAN+rVV10, PBEsol and the LDA each relaxed another functional's form too. That gave no minimum of this phase over 0.5 meV per formula unit below the one that each functional already had, which may be such a form itself. Each functional's values are for the lowest minimum of this phase that it reached, to within 0.5 meV per formula unit, and any force constants that it takes from PBEsol are for PBEsol's own relaxation of that form or of its start. Lower forms may remain. Force constants are by central differences: along all 93 directions in PBEsol, and along the soft and polar ones (16 in r²SCAN+rVV10 and 19 in the LDA) in the others, with PBEsol's between the rest. Optical permittivities and Born charges are by perturbation theory, which VASP doesn't have for meta-GGAs. So each permittivity that is labelled r²SCAN+rVV10 has that functional's structure and forces, but PBEsol's optical part and Born charges on that structure. For fields of 1 MV/cm, the atoms are relaxed at fixed strain under the field's forces on their zero-field Born charges, with the symmetry that the field leaves. Gaps are on a finer mesh through Γ. A hybrid's is for the r²SCAN+rVV10 structure, as PBEsol's gap there plus the hybrid's change from it on a coarse mesh. The dielectric-dependent hybrid is PBE0 with its share of exact exchange set to 1 over PBEsol's mean optical permittivity there.", "definitions": "Permittivities are relative and at fixed strain, for one domain with classical ions at 0 K, and have no part from moving walls, hopping defects or carriers. a, b and c are the conventional axes of the ideal rock-salt structure, as this cell deforms them. Where it shears them, values along a, b and c are along the three perpendicular directions that lie nearest to them. A mean is a third of the trace. A numerical range is for every force constant being 0.1 eV/Å² stiffer or softer, and a permittivity is given as over a value where a direction that carries a dipole is too flat to resolve. The permittivity between two fields is the change in electric displacement over the change in field, each applied to the relaxed cell. An axis's soft mode is the lowest transverse vibration that gives at least a tenth of the ions' permittivity along it, or else the one that gives most. Where several give about a tenth, a slight change in the forces can change which that is. A negative frequency is an imaginary one. A polar distortion is one that allows a polarisation which the ions on their ideal sites wouldn't, and may be only a dopant's off-centring. Shifts are from the nearest ideal sites, less the anions' mean shift. Their polarisation has no part from the electrons, and includes that of the atoms that move around a dopant or vacancy, which isn't ferroelectricity. Space groups hold within 0.012 Å, and coordinations are Hoppe's effective ones. A cell's framework is the bonds of the cations on Mg's sites, up to 1.3 times each one's mean length. The cell counts as its phase while it keeps most of the ideal framework's bonds, gains few others, and keeps roughly its shape, so it may be tilted, distorted, or rebuilt around a dopant.", "known_errors": ["Against measurements, where the first method is judged by marks that were set beforehand. In these checks alone, a cell with any polar distortion counts as having a 1/ε of 0, since none of the measured crystals is ferroelectric.", "1/ε of rock-salt oxides at room temperature, in r²SCAN+rVV10, PBEsol and the LDA: 4 values are off by a mean 20%, 32% and 29%, or with signs −18%, −32% and −27% (mark 20%). That passes.", "1/ε between undoped oxides or their axes, in r²SCAN+rVV10, PBEsol and the LDA: 20 changes are off by 23%, 24% and 26% of their mean size (mark 50%); the sign is right in 20, 20 and 20 of 20 (mark 80%). That passes. Scored again afterwards, with each polar cell's own permittivity: 20 changes are off by 24%, 26% and 26% of their mean size; the sign is right in 20, 19 and 20 of 20.", "1/ε with doping or alloying, in rutile, perovskites and MgO, where Al in rutile has only a sign, in r²SCAN+rVV10, PBEsol and the LDA: 7 changes are off by 132%, 122% and 136% of their mean size (mark 50%); the sign is right in 8, 5 and 7 of 10 (mark 80%). That misses. Scored again afterwards, with each polar cell's own permittivity: 7 changes are off by 62%, 72% and 63% of their mean size; the sign is right in 8, 6 and 7 of 10.", "The permittivity in a field has no check against measurements for such oxides.", "Undoped oxides' soft modes at room temperature, in r²SCAN+rVV10, PBEsol and the LDA: 11 values are off by a mean 17%, 27% and 15%, or with signs −14%, −27% and −9% (mark 15%). That misses.", "Undoped oxides' lattice constants at room temperature, in r²SCAN+rVV10, PBEsol and the LDA: 12 values are off by a mean 0.2%, 0.3% and 1.2%, or with signs −0.2%, −0.3% and −1.2% (mark 0.5%). That passes.", "Undoped oxides' optical permittivity, which for the first method is PBEsol's on its structure, in r²SCAN+rVV10, PBEsol and the LDA: 7 values are off by a mean 15%, 16% and 15%, or with signs 15%, 16% and 15% (mark 10%). That misses.", "Undoped oxides' gaps, mostly optical ones, in HSE06, the dielectric-dependent hybrid, r²SCAN+rVV10, PBEsol and the LDA: 18 values are off by a mean 8%, 6%, 29%, 42% and 40%, or with signs −2.6%, 3.0%, −29%, −42% and −40% (mark 10%); 11 changes are off by 38%, 20%, 38%, 48% and 43% of their mean size (mark 50%); the sign is right in 10, 11, 10, 9 and 10 of 11 (mark 80%). That passes.", "Measured films of about Mg₁₃Be₃O₁₆ have a permittivity of 18 (Lee and others), nearly twice MgO's, which this method misses: r²SCAN+rVV10 gives about 9.6, against MgO's 9.5.", "A finer k-mesh moved a soft mode's force constant by up to 0.1 eV/Å² in rutile, anatase and SrTiO₃, which is about 3% of a permittivity of 100, and 30% of one of 1,000. Equivalent axes can differ by as much. Four cases were repeated whole on finer meshes, which moved their gaps by under 1%.", "In the first 63 repeats in Quantum ESPRESSO, with other potentials, PBEsol's 1/ε differed by a median 3%. Soft crystals differed more: KTaO₃'s permittivity was about 330 here and 2,500 there, and BaO's 109 and 75.", "A doped cell is one arrangement, and not an average over them. So the arrangement, and the cell's shape, can decide the sign of a change, and of a trend with the share.", "The learned potential slightly favours polar forms. Of the first 135 cells that were searched again from another seed, two ended lower, by 1 and 4 meV per formula unit. "], "doubts": ["Some of these results are doubtful; see the notes after them."], "static_permittivity_along_a_b_c": {"r²SCAN+rVV10": [14.7, 12.0, 14.0], "PBEsol": [15.3, 12.6, 17.6], "LDA": [16.7, 26.3, 26.1]}, "mean_static_permittivity": {"r²SCAN+rVV10": 13.5, "PBEsol": 15.1, "LDA": 23.0}, "principal_static_permittivities": {"r²SCAN+rVV10": [11.8, 13.3, 15.5], "PBEsol": [12.4, 14.9, 18.1], "LDA": [15.9, 23.8, 29.5]}, "optical_permittivity_along_a_b_c": {"PBEsol on the r²SCAN+rVV10 structure": [3.66, 3.61, 3.78], "PBEsol": [3.66, 3.61, 3.78], "LDA": [3.67, 3.72, 3.71]}, "along each form's most polarisable axis (c in r²SCAN+rVV10 and PBEsol, by PBEsol's values; b in the LDA)": {"static_permittivity's_numerical_range": {"r²SCAN+rVV10": [13.6, 14.4], "PBEsol": [16.6, 18.9], "LDA": [22.1, 37.4]}, "permittivity_between_fields_of_±1_MV_per_cm": {"r²SCAN+rVV10": 14.1, "PBEsol": 18.2, "LDA": 26.6}, "polarisation_gained_in_each_field_uC_per_cm2": {"r²SCAN+rVV10": [1.13, 1.19], "PBEsol": [1.38, 1.66], "LDA": [2.05, 2.49]}, "energy_stored_in_each_field_J_per_cm3": {"r²SCAN+rVV10": [0.56, 0.61], "PBEsol": [0.68, 0.87], "LDA": [0.99, 1.28]}}, "soft_mode_along_a_b_c_per_cm": {"r²SCAN+rVV10": [68, 97, 138], "PBEsol": [65, 188, 80], "LDA": [78, 48, 67]}, "its_share_of_the_ions'_permittivity": {"r²SCAN+rVV10": [0.16, 0.13, 0.14], "PBEsol": [0.13, 0.12, 0.18], "LDA": [0.13, 0.45, 0.14]}, "the_cell's_lowest_and_highest_optical_vibration_per_cm": {"PBEsol": [48, 641]}, "gap_eV": {"r²SCAN+rVV10": 3.43, "PBEsol": 2.75, "LDA": 3.14, "HSE06": 4.4, "dielectric-dependent hybrid": 5.3}, "dielectric-dependent_hybrid's_share_of_exact_exchange": 0.271, "space_group": {"r²SCAN+rVV10": "P1, whose arrangement is itself polar", "PBEsol": "P1, whose arrangement is itself polar", "LDA": "P1, whose arrangement is itself polar"}, "a_b_c_A": {"r²SCAN+rVV10": [4.676, 4.687, 4.911], "PBEsol": [4.676, 4.71, 4.912], "LDA": [4.589, 5.036, 4.366]}, "angles_deg": {"r²SCAN+rVV10": [93.4, 84.8, 93.1], "PBEsol": [93.2, 85.0, 93.2], "LDA": [91.0, 90.5, 94.6]}, "volume_per_formula_unit_A3": {"r²SCAN+rVV10": 26.72, "PBEsol": 26.87, "LDA": 25.14}, "mean_polar_shift_of_Mg_along_a_b_c_A": {"r²SCAN+rVV10": [0.081, -0.26, 0.213], "PBEsol": [0.074, -0.258, 0.202], "LDA": [0.286, -0.267, 0.018]}, "polarisation_of_the_ions'_shifts_by_formal_charges_uC_per_cm2": {"r²SCAN+rVV10": 29.3, "PBEsol": 28.2, "LDA": 44.1}, "what_explains_them_in_r²SCAN+rVV10": {"by_element": {"Ba": {"mean_bond_A": 2.648, "shortest_bond_A": 2.324, "coordination": 5.4, "largest_shift_A": 0.86, "mean_PBEsol_born_charge_along_a_b_c_e": [2.63, 2.35, 2.89]}, "Mg": {"mean_bond_A": 2.038, "shortest_bond_A": 1.889, "coordination": 4.5, "largest_shift_A": 1.68, "mean_PBEsol_born_charge_along_a_b_c_e": [1.94, 1.91, 1.92]}, "O": {"largest_shift_A": 1.38, "mean_PBEsol_born_charge_along_a_b_c_e": [-2.11, -2.02, -2.16]}}, "framework's_bonds": {"ideal": 96, "lost": 17, "new": 6}, "valence_edge": {"over_the_mean_potential_at_the_oxygen_cores_eV": 121.49, "elements'_shares": {"O": 0.93}}, "conduction_edge": {"over_the_mean_potential_at_the_oxygen_cores_eV": 124.93, "elements'_shares": {"O": 0.5, "Mg": 0.35, "Ba": 0.16}}}, "changes": {"from": "rock-salt MgO, stress-free", "1000 over the mean static permittivity": {"r²SCAN+rVV10": -31.8, "PBEsol": -33.1, "LDA": -62.9, "methods_agree_on_the_sign": "yes"}, "the permittivity between fields of ±1 MV/cm along the most polarisable axis": {"r²SCAN+rVV10": 4.63, "PBEsol": 8.1, "LDA": 17.2, "methods_agree_on_the_sign": "yes"}, "the gap, in eV": {"r²SCAN+rVV10": -2.32, "PBEsol": -1.9, "LDA": -1.9, "HSE06": -2.26, "dielectric-dependent hybrid": -2.81, "methods_agree_on_the_sign": "yes"}}, "r²SCAN+rVV10_structure": {"cell_A": [[4.76, 4.423, 4.978], [4.333, 4.701, -4.831], [-5.006, 4.945, -5.259]], "fractional_positions": {"Ba": "0.2270 0.9916 0.7631; 0.9976 0.0732 0.9985; 0.0311 0.6638 0.8132; 0.6369 0.5880 0.7216", "Mg": "0.0065 0.2685 0.2819; 0.3666 0.2876 0.8852; 0.9611 0.5050 0.4808; 0.5062 0.1645 0.6546; 0.2071 0.5358 0.2892; 0.1567 0.8020 0.4810; 0.4801 0.0130 0.3552; 0.7500 0.0085 0.2221; 0.7046 0.2024 0.4381; 0.5353 0.6256 0.3009; 0.5638 0.4668 0.0464; 0.7649 0.7477 0.0621", "O": "0.9499 0.9969 0.4772; 0.0834 0.3358 0.7757; 0.9832 0.5318 0.0894; 0.5882 0.0566 0.9338; 0.2534 0.9768 0.3565; 0.5319 0.4006 0.4994; 0.9876 0.7445 0.2942; 0.3322 0.5618 0.7519; 0.2060 0.3000 0.4988; 0.4972 0.2375 0.1676; 0.6610 0.9864 0.6044; 0.5463 0.7297 0.8986; 0.2585 0.7251 0.0923; 0.7630 0.4366 0.3143; 0.7906 0.2605 0.0760; 0.6721 0.7754 0.3760"}}, "notes_on_the_results": {"doubts": ["The rock-salt cell ends in another form in the LDA than in r²SCAN+rVV10 and PBEsol, so their values are for different structures, in which some distances differ by about 0.5 Å or more, even at one volume.", "From some starts the learned potential relaxed the rock-salt cell into another structure, which it put about 122 meV per formula unit lower, so that cell is probably only metastable.", "The rock-salt cell is partly rebuilt, since in r²SCAN+rVV10 its framework has 6 bonds that the ideal phase lacks.", "The rock-salt cell is partly rebuilt, since in PBEsol its framework has 5 bonds that the ideal phase lacks.", "The rock-salt cell is partly rebuilt, since in the LDA its framework has 10 bonds that the ideal phase lacks.", "The rock-salt cell is at the edge of what counts as that phase, since in the LDA its bonds or its shape have changed by more than the search itself allowed.", "In the LDA a vibration that carries a dipole is so soft that the static permittivity along each form's most polarisable axis (c in r²SCAN+rVV10 and PBEsol, by PBEsol's values; b in the LDA) is uncertain by more than 20%."]}, "run_times": ["a search with the learned potential PET-MAD, 3 runs (16 to 32 atoms): 26 to 117 s each on 16 vCPUs (AMD EPYC, Intel Xeon).", "PBEsol relaxation in VASP, 16 runs (32 atoms): 144 to 527 s each on 32 vCPUs (AMD EPYC, Intel Xeon).", "PBEsol forces on displaced atoms in VASP, 42 runs (32 atoms): 537 to 1,498 s each on 32 vCPUs (AMD EPYC, Intel Xeon).", "r²SCAN+rVV10 relaxation in VASP, 8 runs (32 atoms): 689 to 1,278 s each on 32 vCPUs (AMD EPYC).", "PBEsol permittivity and Born charges by perturbation theory in VASP, 5 runs (32 atoms): 315 to 1,047 s each on 32 vCPUs (AMD EPYC).", "r²SCAN+rVV10 forces on displaced atoms in VASP, 18 runs (32 atoms): 562 to 1,355 s each on 32 vCPUs (AMD EPYC, Intel Xeon).", "LDA relaxation in VASP, 6 runs (32 atoms): 200 to 426 s each on 32 vCPUs (AMD EPYC, Intel Xeon).", "LDA forces on displaced atoms in VASP, 11 runs (32 atoms): 180 to 1,143 s each on 32 vCPUs (AMD EPYC, Intel Xeon).", "r²SCAN+rVV10 relaxation under constant forces in VASP, 6 runs (32 atoms): 685 to 1,639 s each on 32 vCPUs (AMD EPYC, Intel Xeon).", "PBEsol relaxation under constant forces in VASP, 4 runs (32 atoms): 170 to 319 s each on 32 vCPUs (AMD EPYC, Intel Xeon).", "LDA permittivity and Born charges by perturbation theory in VASP, 3 runs (32 atoms): 480 to 724 s each on 32 vCPUs (AMD EPYC, Intel Xeon).", "LDA relaxation under constant forces in VASP, 6 runs (32 atoms): 209 to 368 s each on 32 vCPUs (AMD EPYC, Intel Xeon).", "a search with the learned potential PET-MAD, 16 runs (32 atoms): 152 to 373 s each on 32 vCPUs (AMD EPYC, Intel Xeon).", "r²SCAN+rVV10 levels on a fine mesh in VASP (32 atoms): 468 s on 32 vCPUs (Intel Xeon).", "PBEsol levels on a fine mesh in VASP, 2 runs (32 atoms): 177 to 287 s each on 32 vCPUs (AMD EPYC, Intel Xeon).", "LDA levels on a fine mesh in VASP (32 atoms): 241 s on 32 vCPUs (AMD EPYC).", "HSE06 single point in VASP, 3 runs (16 to 32 atoms): 140 to 895 s each on 32 vCPUs (AMD EPYC, Intel Xeon).", "dielectric-dependent hybrid single point in VASP (32 atoms): 1,443 s on 32 vCPUs (AMD EPYC).", "a relaxation with the learned potential PET-MAD (32 atoms): 67 s on 8 vCPUs (AMD EPYC).", "PBEsol relaxation in VASP, 4 runs (16 atoms): 27 to 214 s each on 16 vCPUs (AMD EPYC, Intel Xeon).", "PBEsol forces on displaced atoms in VASP, 2 runs (16 atoms): 86 to 486 s each on 16 vCPUs (AMD EPYC).", "r²SCAN+rVV10 relaxation in VASP, 2 runs (16 atoms): 439 to 1,218 s each on 16 vCPUs (AMD EPYC).", "PBEsol permittivity and Born charges by perturbation theory in VASP, 2 runs (16 atoms): 111 to 1,070 s each on 16 vCPUs (AMD EPYC, Intel Xeon).", "r²SCAN+rVV10 forces on displaced atoms in VASP, 3 runs (16 atoms): 383 to 1,448 s each on 16 vCPUs (AMD EPYC).", "LDA relaxation in VASP, 2 runs (16 atoms): 36 to 287 s each on 16 vCPUs (AMD EPYC, Intel Xeon).", "LDA forces on displaced atoms in VASP, 2 runs (16 atoms): 42 to 439 s each on 16 vCPUs (AMD EPYC).", "PBEsol levels on a fine mesh in VASP, 2 runs (16 atoms): 38 to 188 s each on 16 vCPUs (AMD EPYC, Intel Xeon)."]}